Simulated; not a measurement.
{"material": "amorphous SiO₂/largely crystalline HfO₂ with an oxide layer of 75% Ge and 25% Pr", "family": "dipole layers between amorphous silica and largely crystalline hafnia", "design": {"dopant": "Ge", "codopant": "Pr", "share": 25}, "added_cations_1e14_per_cm2": {"Ge": 5.44, "Pr": 1.81}, "method": "Learned potentials made this structure. NEP89 quenched the two films, and PET-MAD relaxed them, and then, with every mass set to 25 u, melted the middle of the stack at 5000 K, held it at 3200 K for 4.5 ps, cooled it to 1400 K in 9 ps and then to 100 K, and relaxed it. r²SCAN in our DFT code at 500 eV (PAW, Γ point, dipole correction) then relaxed it for up to 12 steps, towards 0.12 eV/Å. Atoms tagged 0 stayed where the potentials put them, and those tagged 2 moved as one body. The undoped stacks' and crystalline oxides' values were calculated beforehand in our DFT code, with the same PAW files. A threshold shift is the vacuum step of a blank, which is the same stack with a layer of HfO₂, less this stack's. The learned potential is poor for open 4f shells, so it melted La in place of Pr, and only the DFT relaxation tells the two apart. There Pr is trivalent, with its 4f electrons held in the core, so their levels are left out of the gap.", "check_against_measurements": "This method missed its check: for six elements, differences between mean shifts were 0.32 V off, where 0.25 was allowed and predicting no change gives 0.44. That supports a large change's direction, and not its size. The other quantities are unchecked. No measured shift was compared for Ge. No measured shift was compared for Pr.", "limits": "There is no silicon channel, gate metal or fixed charge, and the layer was put at the interface by hand. The potentials have no explicit long-range electrostatics. PET-MAD's energies favour large dipoles more than r²SCAN's do, so it probably exaggerates differences between layers. The slab's free faces can set its gap. The melt's height is fixed by an assumed volume for each oxide, which the added thickness mostly repeats.", "note": "This is one small glass. Its step scatters from glass to glass by 0.6 to 1.2 V, depending on the layer, so only the mean of many is a prediction. A state's shares are as our DFT code divides it among the atoms, and another division would give other shares.", "caution": "Some of these results are doubtful; see the notes after them.", "zero_of_the_shifts": "The blank only adds HfO₂ to HfO₂, which should shift nothing, yet its vacuum step lies 0.26 ± 0.05 V from that of the stack with no layer, for an unknown cause. So the zero of these shifts is unsure by about that much, and those from the blank were mostly more negative than the measured ones. This layer's mean shift is negative from the blank and positive from the stack with no layer, so the calculation doesn't show which way it moves a threshold.", "threshold_shift_of_all_cells_V": {"mean": -0.194, "standard_error": 0.071, "cells": 126, "mean_from_the_stack_with_no_layer": 0.079}, "r2SCAN": {"vacuum_step_hafnia_less_silica_eV": -2.269, "slab_gap_eV": 3.523, "highest_filled_state_shares": {"Si": 0.03, "O": 0.96, "Hf": 0.0, "Pr": 0.01, "Ge": 0.0}, "lowest_empty_state_shares": {"Si": 0.0, "O": 0.39, "Hf": 0.61, "Pr": 0.0, "Ge": 0.0}, "threshold_shift_V": -0.133, "largest_force_left_eV_per_angstrom": 0.078, "dopants": {"Ge": {"effective_coordination_number": 4.13, "oxygen_bond_angstrom": 1.767, "share_of_its_oxygens_on_Si": 0.43, "share_of_its_oxygens_on_Hf": 0.52}, "Pr": {"effective_coordination_number": 4.26, "oxygen_bond_angstrom": 2.345, "share_of_its_oxygens_on_Si": 0.89, "share_of_its_oxygens_on_Hf": 0.22}}, "Si_O_Si_bridges": 39, "oxygens_on_one_Si": 19, "O_O_bonds": 0}, "structure_from_the_learned_potentials": {"cell_angstrom": [10.5, 10.5, 29.0], "elements": "Si O O O O O Si Si Si O O Si O O O O Si O Si O O Si Si O O O Si O O Si O O Si Si O Si O Si O O Si Si Si O O O O O Si O O O O O O O O O Si O O O Si O Si O Si O O O Si O Hf Hf Hf O O O O O O O O O O O O Hf Hf Hf O O Hf Hf Hf O Hf Hf O Hf Hf O O O O O Hf O O O Hf Hf O Hf O O O Hf O Hf O O O O O O O O Hf O O O O O O Hf Hf Hf O Hf O O O O O Pr Ge O Ge O Ge O O O O Pr O Ge O Ge O O Ge O O O O", "tags": "11100010111010010101100000010100011110001100100101010010101101101001010122221122211221111112112221212121112211112111221221111222221221212221112211111111111111111111111", "positions_angstrom": [[9.402, 5.208, 11.4], [9.0, 5.351, 9.83], [4.307, 10.44, 9.747], [1.648, 9.165, 5.55], [3.771, 7.743, 5.172], [7.476, 1.032, 5.813], [3.821, 2.724, 12.543], [8.667, 5.42, 8.226], [7.612, 6.513, 16.574], [10.227, 4.888, 14.332], [6.68, 4.078, 10.182], [5.131, 8.196, 5.959], [0.328, 0.482, 12.615], [7.151, 5.95, 8.106], [3.136, 3.356, 7.116], [3.067, 1.651, 16.243], [9.757, 3.975, 6.204], [9.324, 6.621, 12.192], [4.71, 3.02, 7.088], [4.794, 2.814, 11.244], [1.925, 4.182, 9.37], [0.182, 9.459, 6.166], [2.316, 7.725, 5.868], [6.136, 0.165, 7.835], [9.752, 8.157, 5.829], [8.655, 4.036, 7.392], [6.038, 0.501, 6.276], [1.98, 10.098, 10.425], [9.465, 2.635, 5.399], [1.927, 4.325, 11.022], [4.958, 1.707, 6.15], [1.26, 6.576, 5.449], [10.224, 6.617, 6.014], [3.4, 9.358, 10.538], [3.022, 5.449, 11.322], [5.898, 2.711, 10.05], [8.121, 2.102, 17.634], [5.891, 5.716, 7.118], [1.317, 1.88, 8.417], [0.708, 3.971, 6.921], [5.9, 10.461, 9.418], [4.161, 2.758, 16.614], [0.189, 0.71, 8.576], [9.818, 6.382, 7.585], [6.105, 7.324, 12.143], [0.458, 9.828, 7.742], [9.933, 0.17, 5.45], [6.598, 1.25, 10.125], [9.016, 1.282, 6.167], [2.341, 2.979, 11.88], [6.062, 6.858, 5.943], [10.195, 0.486, 10.084], [9.345, 1.273, 7.787], [4.539, 5.926, 8.009], [3.613, 7.843, 9.816], [2.402, 7.455, 7.479], [0.218, 8.645, 11.418], [9.585, 5.311, 5.276], [0.564, 10.21, 11.203], [4.307, 3.96, 13.495], [4.741, 8.423, 7.53], [6.042, 9.977, 12.742], [9.482, 8.199, 12.354], [5.104, 2.772, 8.632], [6.62, 8.802, 11.761], [5.697, 9.625, 5.453], [1.774, 3.389, 7.986], [0.397, 4.64, 11.445], [5.662, 4.224, 6.518], [0.992, 5.212, 16.868], [3.788, 7.325, 8.286], [6.373, 9.087, 10.141], [4.487, 4.451, 23.388], [7.987, 9.704, 23.406], [6.236, 1.787, 22.291], [7.987, 0.672, 22.014], [2.768, 7.363, 20.197], [4.374, 9.291, 14.964], [6.238, 8.409, 23.775], [4.488, 3.198, 21.803], [7.99, 8.453, 21.821], [8.157, 9.69, 17.61], [3.591, 4.276, 16.695], [6.234, 5.598, 23.821], [6.233, 0.352, 23.827], [3.999, 9.637, 17.539], [4.193, 4.952, 19.163], [2.784, 5.871, 17.891], [4.366, 8.626, 19.639], [2.559, 8.732, 15.973], [6.21, 7.132, 20.176], [4.487, 0.671, 22.006], [10.15, 6.025, 18.451], [0.79, 3.143, 19.684], [4.486, 9.705, 23.403], [0.986, 0.672, 22.007], [0.986, 4.452, 23.393], [7.972, 2.937, 19.586], [4.489, 8.451, 21.82], [6.07, 9.505, 16.88], [7.985, 4.451, 23.392], [3.342, 6.836, 16.125], [2.737, 0.355, 23.824], [9.645, 1.968, 20.215], [6.18, 9.427, 19.027], [1.418, 4.958, 19.242], [2.738, 7.041, 22.3], [9.733, 3.159, 23.766], [0.821, 1.797, 18.163], [4.534, 2.074, 18.092], [4.693, 3.129, 19.786], [1.121, 8.654, 19.7], [9.74, 8.411, 23.777], [8.092, 8.631, 19.42], [9.452, 4.282, 19.133], [9.943, 0.434, 15.559], [7.987, 5.926, 22.008], [9.736, 1.79, 22.295], [4.585, 7.163, 18.268], [9.738, 7.042, 22.301], [2.738, 5.6, 23.821], [2.734, 9.952, 19.752], [9.895, 9.738, 19.372], [9.888, 7.254, 20.108], [2.73, 2.249, 19.992], [2.738, 3.16, 23.759], [0.982, 3.199, 21.809], [9.738, 0.354, 23.828], [2.737, 1.788, 22.29], [7.986, 3.199, 21.806], [6.505, 4.367, 19.61], [9.736, 5.6, 23.821], [0.988, 5.924, 22.007], [1.305, 9.9, 17.389], [0.987, 8.45, 21.819], [9.868, 0.346, 17.512], [0.987, 9.706, 23.402], [6.237, 7.042, 22.3], [6.236, 3.157, 23.76], [2.678, 0.806, 18.101], [6.279, 1.904, 20.192], [9.295, 6.328, 16.482], [4.488, 5.924, 22.002], [2.737, 8.412, 23.773], [9.699, 8.727, 13.873], [4.922, 5.52, 15.024], [7.185, 2.168, 16.084], [3.914, 1.266, 13.27], [0.308, 6.043, 15.488], [6.44, 5.508, 17.252], [8.527, 4.464, 14.143], [6.752, 7.817, 16.097], [5.64, 3.064, 15.943], [1.249, 7.396, 18.123], [7.441, 5.608, 14.987], [5.202, 5.616, 10.97], [6.566, 0.577, 15.84], [0.201, 10.152, 14.179], [8.182, 2.888, 14.852], [5.79, 5.901, 18.916], [8.387, 4.325, 12.395], [8.099, 6.994, 18.272], [4.411, 10.085, 13.383], [3.64, 9.099, 12.115], [1.873, 9.887, 14.538], [8.207, 8.98, 11.814], [1.074, 7.512, 15.164]]}, "structure_after_r2SCAN": {"cell_angstrom": [10.5, 10.5, 29.0], "elements": "Si O O O O O Si Si Si O O Si O O O O Si O Si O O Si Si O O O Si O O Si O O Si Si O Si O Si O O Si Si Si O O O O O Si O O O O O O O O O Si O O O Si O Si O Si O O O Si O Hf Hf Hf O O O O O O O O O O O O Hf Hf Hf O O Hf Hf Hf O Hf Hf O Hf Hf O O O O O Hf O O O Hf Hf O Hf O O O Hf O Hf O O O O O O O O Hf O O O O O O Hf Hf Hf O Hf O O O O O Pr Ge O Ge O Ge O O O O Pr O Ge O Ge O O Ge O O O O", "tags": "11100010111010010101100000010100011110001100100101010010101101101001010122221122211221111112112221212121112211112111221221111222221221212221112211111111111111111111111", "positions_angstrom": [[9.546, 5.057, 11.296], [9.054, 5.363, 9.799], [4.528, 10.33, 9.874], [1.648, 9.165, 5.55], [3.771, 7.743, 5.172], [7.476, 1.032, 5.813], [4.002, 2.628, 12.497], [8.667, 5.42, 8.226], [8.363, 6.183, 16.3], [10.858, 4.462, 14.033], [6.758, 4.091, 10.109], [5.131, 8.196, 5.959], [0.658, 0.283, 12.565], [7.151, 5.95, 8.106], [3.136, 3.356, 7.116], [3.786, 1.343, 16.03], [9.757, 3.975, 6.204], [9.616, 6.406, 12.199], [4.71, 3.02, 7.088], [4.918, 2.76, 11.174], [2.105, 4.152, 9.352], [0.182, 9.459, 6.166], [2.316, 7.725, 5.868], [6.136, 0.165, 7.835], [9.752, 8.157, 5.829], [8.655, 4.036, 7.392], [6.038, 0.501, 6.276], [2.093, 9.976, 10.271], [9.465, 2.635, 5.399], [2.048, 4.204, 11.007], [4.958, 1.707, 6.15], [1.26, 6.576, 5.449], [10.224, 6.617, 6.014], [3.513, 9.283, 10.542], [3.029, 5.392, 11.39], [6.011, 2.706, 9.982], [8.834, 1.767, 17.385], [5.891, 5.716, 7.118], [1.317, 1.88, 8.417], [0.708, 3.971, 6.921], [6.089, 10.435, 9.427], [4.918, 2.43, 16.334], [0.189, 0.71, 8.576], [9.818, 6.382, 7.585], [6.168, 7.23, 11.968], [0.458, 9.828, 7.742], [9.933, 0.17, 5.45], [6.764, 1.275, 10.05], [9.016, 1.282, 6.167], [2.503, 2.879, 11.874], [6.062, 6.858, 5.943], [10.279, 0.439, 10.102], [9.345, 1.273, 7.787], [4.539, 5.926, 8.009], [3.712, 7.765, 9.834], [2.402, 7.455, 7.479], [0.291, 8.523, 11.26], [9.585, 5.311, 5.276], [0.707, 10.076, 11.104], [4.563, 3.833, 13.443], [4.741, 8.423, 7.53], [6.152, 9.904, 12.532], [9.722, 7.994, 12.35], [5.104, 2.772, 8.632], [6.8, 8.686, 11.672], [5.697, 9.625, 5.453], [1.774, 3.389, 7.986], [0.471, 4.36, 11.263], [5.662, 4.224, 6.518], [1.742, 4.858, 16.548], [3.788, 7.325, 8.286], [6.741, 9.085, 10.058], [5.291, 4.047, 23.073], [8.791, 9.3, 23.091], [7.041, 1.383, 21.976], [8.791, 0.268, 21.699], [3.528, 6.98, 19.85], [4.754, 9.049, 14.778], [7.043, 8.005, 23.46], [5.292, 2.794, 21.488], [8.795, 8.049, 21.506], [8.864, 9.367, 17.458], [4.386, 3.955, 16.504], [7.039, 5.195, 23.506], [7.038, -0.051, 23.512], [4.757, 9.321, 17.402], [4.977, 4.626, 18.946], [3.566, 5.552, 17.651], [5.08, 8.32, 19.348], [3.069, 8.328, 15.763], [7.101, 6.724, 19.892], [5.291, 0.267, 21.691], [10.917, 5.664, 18.094], [1.563, 2.822, 19.377], [5.291, 9.302, 23.088], [1.791, 0.268, 21.692], [1.791, 4.049, 23.078], [8.75, 2.605, 19.307], [5.293, 8.047, 21.504], [6.84, 9.161, 16.742], [8.79, 4.047, 23.076], [4.051, 6.53, 15.91], [3.541, -0.049, 23.509], [10.428, 1.579, 19.876], [6.939, 9.062, 18.878], [2.183, 4.629, 18.929], [3.543, 6.637, 21.985], [10.538, 2.755, 23.451], [1.599, 1.516, 17.874], [5.367, 1.735, 17.786], [5.496, 2.777, 19.473], [1.863, 8.319, 19.367], [10.544, 8.008, 23.462], [8.846, 8.22, 19.205], [10.238, 3.929, 18.834], [10.471, 0.197, 15.504], [8.792, 5.523, 21.693], [10.54, 1.386, 21.98], [5.4, 6.836, 18.001], [10.543, 6.638, 21.986], [3.543, 5.196, 23.506], [3.454, 9.614, 19.56], [10.611, 9.373, 19.218], [10.697, 6.857, 19.797], [3.525, 1.888, 19.669], [3.542, 2.756, 23.444], [1.786, 2.795, 21.494], [10.542, -0.049, 23.513], [3.541, 1.384, 21.974], [8.791, 2.796, 21.491], [7.28, 4.003, 19.337], [10.541, 5.196, 23.506], [1.793, 5.52, 21.692], [1.983, 9.567, 17.297], [1.792, 8.046, 21.504], [10.543, 0.092, 17.438], [1.791, 9.302, 23.087], [7.042, 6.638, 21.984], [7.04, 2.753, 23.445], [3.434, 0.483, 17.862], [7.074, 1.539, 19.895], [10.047, 5.973, 16.148], [5.292, 5.52, 21.687], [3.541, 8.008, 23.458], [10.161, 8.473, 13.839], [5.625, 5.23, 14.835], [7.9, 1.79, 15.821], [4.118, 1.166, 13.203], [1.038, 5.62, 15.132], [7.21, 5.167, 17.005], [9.138, 4.106, 13.936], [7.489, 7.505, 15.872], [6.37, 2.718, 15.598], [2.02, 7.088, 17.747], [8.114, 5.29, 14.778], [5.168, 5.595, 10.796], [7.25, 0.207, 15.638], [0.647, 9.912, 14.093], [8.925, 2.513, 14.632], [6.56, 5.55, 18.648], [8.616, 4.097, 12.27], [8.918, 6.652, 17.96], [4.572, 9.972, 13.292], [3.654, 9.018, 12.116], [2.301, 9.643, 14.486], [8.352, 8.725, 12.034], [1.782, 7.092, 14.734]]}, "notes_on_the_results": {"known_limit": "Where our DFT code holds a lanthanide's 4f shell in the core, it uses pslibrary's PAW files with an added f projector. That projector was set by agreement with VASP, so a repeat in VASP isn't wholly independent. "}, "run_times": ["melt and quench of 2 cells with the learned potential PET-MAD, 64 runs (167 atoms): 2,354 to 7,652 s each on 4 vCPUs (AMD EPYC, Intel Xeon).", "r²SCAN relaxation in our DFT code, 128 runs (167 atoms): 115 to 1,089 s each on 16 vCPUs (AMD EPYC, Intel Xeon).", "HSE06 single point in our DFT code, 4 runs (167 atoms): 449 to 905 s each on 16 vCPUs (AMD EPYC, Intel Xeon)."]}